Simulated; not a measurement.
{"title": "On ZnF₂(110), SiHCl(CH₃)₂ hands one H to one Zn atom, and leaves with one of the surface's halogen atoms", "sort": "barrier of a ligand exchange", "process": "A model of a step in thermal atomic layer etching. Materials and reagents are varied systematically, so this pair needn't be a known or workable etch.", "equation": "F* + SiHCl(CH₃)₂ → H* + SiFCl(CH₃)₂", "notation": "A star marks what is bound to the surface. Each gas is the one written molecule, though some would condense or form dimers, as those of Al and Ga do strongly.", "surface": "ZnF₂(110). The reacting atom is one of the top Zn atoms, chosen for its low coordination. It starts with 5 F as neighbours, of which no F is terminal. Only paths that hand the ligand to that atom were searched.", "series": [{"series": "On fluorides and fluorinated surfaces, SiHCl(CH₃)₂ hands one H to a metal atom, and leaves with one of the surface's halogen atoms", "what_changes": "the surface", "here": "ZnF₂(110)"}, {"series": "On the (110) face of a rutile difluoride, SiHCl(CH₃)₂ hands one H to a metal atom, and leaves with one of the surface's halogen atoms", "what_changes": "the compound", "here": "ZnF₂"}, {"series": "On ZnF₂(110), a reagent hands one H to one Zn atom, and leaves with one of the surface's halogen atoms", "what_changes": "the reagent", "here": "SiHCl(CH₃)₂"}], "method": {"slab": "The slab was cut from the crystal, at r²SCAN+rVV10's lattice, as a stoichiometric and nonpolar one whose ending the learned potential PET-MAD chose. Both its sides were relaxed in r²SCAN+rVV10 before its lowest atoms were held. For this record DFT relaxed all but the 40 held atoms of the slab's 144 (Zn₄₈F₉₆), in a periodic cell of 13.24 by 14.13 Å at 62° (1.65 nm²) that is 25 Å high.", "dft": "Plane-wave PAW DFT, with a cutoff of 570 eV (around which the plane waves fade out), the Γ point alone, Gaussian smearing of 0.02 eV and a dipole correction. Each gas is one molecule in a box, at the same cutoff. Structures were converged on r²SCAN+rVV10's own forces, to 0.03 eV/Å unless a doubt says otherwise, by our optimiser, in which a learned potential only chooses the next point. Each energy is then a single point with a search for lower electronic states, magnetic ones included. The values in HSE06-D3(BJ), rev-vdW-DF2, RPBE and ωB97M-V are such single points on r²SCAN+rVV10's structures, and not those methods' own minima or saddles. RPBE has no dispersion term, so can put a state that dispersion binds, as it does a large adsorbed molecule, far too high.", "search": "Paths were searched with the potential PET-MAD (PET-MAD-S 1.6, learned from r²SCAN without spin), with D3(BJ) added. From 16 choices of reacting atoms it relaxed 248 poses with the bonds half made, tried to climb from 44 of them to saddles, and drove the bonds from 20 other starts, and found 26 paths, repeats included. The choices were of these sorts: Si goes to a bridging F that isn't bonded to that Zn atom; Si goes to a bridging F of the same Zn atom. 7 of the lowest paths were then tried in DFT. The record gives one that runs downhill from the gas if there is one, and otherwise the lowest, preferring those without side reactions. Each saddle has a negative curvature in DFT, and was followed down on both sides. A lower path, or another reaction altogether, may exist. Any barrier between the gas and the path's start wasn't searched for in DFT. Where a path's products lie above its saddle, it was ranked mostly by their energy in the potential. The potential also searched for deeper bound states, from about 30 starts in which the ligand had already passed. By the potential, none was deep enough for its rise to the products to exceed the path's largest.", "zero_point_terms": "They are harmonic, from the vibrations of 19 atoms at and around the reacting bonds, with all the others held.", "warnings": "The optimiser's points go through the program's interface for dynamics, which can warn of a trajectory's energy whenever the search jumps to an unrelated structure. A real change of electronic state at a given structure shows against its single point, and is then listed as a doubt."}, "known_errors": ["This sort missed our check against the temperatures at which chlorosilanes begin to exchange Cl for F on fluoride powders, which tests only an order. Over 14 cases, the path's highest point over the free reagent in r²SCAN+rVV10 put 16 of 22 like pairs (73%) in the measured order, where the mark was 75% and chance gives 50%. No other reagent or sort of surface was tested. Si(CH₃)₄, which doesn't react, lay above SiCl₄ on 5 of the 5 fluorides that have both values, where the mark was 5 of 6. No single step's measured barrier was found.", "A search with twice the effort and another seed led DFT to a highest saddle or a product over 0.1 eV lower in 8 of 28 repeated cases (by up to 1.19 eV), and to another sort of outcome in 3. On bare oxides alone, it found a lower one in 4 of 7. A finer k-mesh changed 14 cases' energies by 0.003 eV on average (0.4% of their mean size), and by at most 0.01.", "Molecules and crystals passed our check of the changes between like cases, against measured or tabulated enthalpies, which include the vibrations that these energies lack. r²SCAN+rVV10's mean errors, with their shares of the enthalpies' mean size, were 0.17 eV (5%) for 19 sublimations of halides, 0.10 eV (9%) for 13 gaseous dimers and adducts, 0.31 eV (33%) for 9 gas reactions that each exchange two to four F for Cl (half of it from InF₃ alone) and 0.33 eV (35%) for 4 reactions that form gaseous acetylacetonates. In the first two groups its values mostly lie above the enthalpies. On r²SCAN+rVV10's structures the four shares were 4, 8, 50 and 52% in HSE06-D3(BJ); 11, 10, 39 and 46% in rev-vdW-DF2; 43, 42, 41 and 53% in RPBE; 4, 5, 35 and 24% in ωB97M-V.", "Energies are electronic ones, extrapolated to no smearing, with no zero-point, thermal or entropy terms and no spin–orbit coupling. They hold for this slab and coverage, and the slab's size wasn't varied for this case."], "doubts": ["Some of these results are doubtful; see the notes after them."], "reacting_bonds": {"site_and_mechanism": "Si goes to a bridging F of the same Zn atom", "bonds_to_form": ["H146–Zn43", "Si145–F120"], "bonds_to_break": ["Si145–H146"], "bonds_free_to_break_or_stay": ["F120–Zn43"]}, "outcome": "One saddle was found on the path.", "values": [{"quantity": "barrier", "definition": "The energy of the saddle less that of the path's start.", "eV": {"r²SCAN+rVV10": 1.29, "HSE06-D3(BJ)": 1.35, "rev-vdW-DF2": 1.26, "RPBE": 1.54, "ωB97M-V": 1.27}, "agreement": "The slab's 4 methods with dispersion span 0.09 eV, or 7% of r²SCAN+rVV10's value.", "zero_point_term_to_add_eV": {"r²SCAN+rVV10": -0.01}}, {"quantity": "saddle's energy from the gas", "definition": "The energy of the saddle less that of the reactants apart. It's negative where the saddle lies below the gas's level.", "eV": {"r²SCAN+rVV10": 0.13, "HSE06-D3(BJ)": 0.29, "rev-vdW-DF2": 0.31, "RPBE": 1.53, "ωB97M-V": 0.23}, "agreement": "The slab's 4 methods with dispersion agree on the sign, and span 0.18 eV, or 138% of r²SCAN+rVV10's value. RPBE, without dispersion, has the same sign as r²SCAN+rVV10.", "zero_point_term_to_add_eV": {"r²SCAN+rVV10": 0.02}}, {"quantity": "reverse barrier", "definition": "The energy of the saddle less that of the path's end.", "eV": {"r²SCAN+rVV10": 1.33, "HSE06-D3(BJ)": 1.43, "rev-vdW-DF2": 1.44, "RPBE": 1.91, "ωB97M-V": 1.37}, "agreement": "The slab's 4 methods with dispersion span 0.11 eV, or 8% of r²SCAN+rVV10's value.", "zero_point_term_to_add_eV": {"r²SCAN+rVV10": 0.03}}, {"quantity": "adsorption energy", "definition": "The energy of the path's start less that of the reactants apart. It's negative where the gas binds, before it reacts. Only places near the reacting sites were searched.", "eV": {"r²SCAN+rVV10": -1.16, "HSE06-D3(BJ)": -1.06, "rev-vdW-DF2": -0.95, "RPBE": -0.01, "ωB97M-V": -1.04}, "agreement": "The slab's 4 methods with dispersion agree on the sign, and span 0.21 eV, or 18% of r²SCAN+rVV10's value.", "zero_point_term_to_add_eV": {"r²SCAN+rVV10": 0.03}}, {"quantity": "reaction energy", "definition": "The energy of the products apart less that of the reactants apart. It's negative where the step releases energy. The surface after was relaxed from this path's end, and may not be in its lowest form.", "eV": {"r²SCAN+rVV10": -0.01, "HSE06-D3(BJ)": -0.07, "rev-vdW-DF2": -0.18, "RPBE": -0.33, "ωB97M-V": -0.02}, "agreement": "The slab's 4 methods with dispersion agree on the sign, and span 0.17 eV.", "zero_point_term_to_add_eV": {"r²SCAN+rVV10": -0.04}}, {"quantity": "reaction energy before anything leaves", "definition": "The energy of the path's end less that of the reactants apart.", "eV": {"r²SCAN+rVV10": -1.2, "HSE06-D3(BJ)": -1.14, "rev-vdW-DF2": -1.12, "RPBE": -0.38, "ωB97M-V": -1.13}, "agreement": "The slab's 4 methods with dispersion agree on the sign, and span 0.08 eV, or 7% of r²SCAN+rVV10's value. RPBE, without dispersion, has the same sign as r²SCAN+rVV10.", "zero_point_term_to_add_eV": {"r²SCAN+rVV10": -0.01}}, {"quantity": "desorption energy of what leaves", "definition": "The energy of the products apart less that of the path's end. It includes the surface's relaxation afterwards, and no barrier to it was searched for.", "eV": {"r²SCAN+rVV10": 1.19, "HSE06-D3(BJ)": 1.08, "rev-vdW-DF2": 0.94, "RPBE": 0.05, "ωB97M-V": 1.11}, "agreement": "The slab's 4 methods with dispersion agree on the sign, and span 0.25 eV, or 21% of r²SCAN+rVV10's value. RPBE, without dispersion, has the same sign as r²SCAN+rVV10.", "zero_point_term_to_add_eV": {"r²SCAN+rVV10": -0.03}}, {"quantity": "reaction energy once the surface has settled", "definition": "The same equation's energy, with the surface after in the lowest form that a separate search found for the ligand on that atom. It was relaxed by DFT, at a cutoff of 570 eV throughout, and no path to it was calculated. This record's doubts don't cover that form. In that form, 1 H lies under the surface, and no way there was calculated. So that state's energy isn't that of binding on top. r²SCAN+rVV10 chose that product, and in RPBE the path's own is lower.", "eV": {"r²SCAN+rVV10": -0.09, "rev-vdW-DF2": -0.21, "RPBE": -0.27, "HSE06-D3(BJ)": -0.12, "ωB97M-V": -0.06}, "agreement": "The slab's 4 methods with dispersion agree on the sign, and span 0.15 eV. RPBE, without dispersion, has the same sign as r²SCAN+rVV10."}], "rate_constants": {"about": "log₁₀ of rates in s⁻¹ over one saddle at one site, by harmonic transition-state theory. Each takes its method's energies, and r²SCAN+rVV10's quantum vibrations of the atoms that the zero-point terms cover, with those under 50 cm⁻¹ raised to that. The spread is that of the methods with dispersion. It isn't the whole error, since tunnelling, other paths, anharmonic motion and the other atoms' entropy are left out. None is given where a barrier is too low for the theory, or from a molecule that the method binds by under 3kT. They haven't been checked against measurements, and aren't rates of growth or etching.", "tables": [{"of": "From the gas over the saddle. It's for a free site and an ideal gas at 1 Torr, and holds while adsorbed molecules mostly desorb again. None is given where they would mostly fill the site.", "rates": [{"celsius": 150, "log10_per_second": {"r²SCAN+rVV10": null, "HSE06-D3(BJ)": -4.2, "rev-vdW-DF2": -4.5, "RPBE": -19.0, "ωB97M-V": -3.5}}, {"celsius": 250, "log10_per_second": {"r²SCAN+rVV10": -1.9, "HSE06-D3(BJ)": -3.4, "rev-vdW-DF2": -3.6, "RPBE": -15.4, "ωB97M-V": -2.9}, "spread_in_decades": 1.7}, {"celsius": 350, "log10_per_second": {"r²SCAN+rVV10": -1.6, "HSE06-D3(BJ)": -2.8, "rev-vdW-DF2": -3.0, "RPBE": -12.9, "ωB97M-V": -2.4}, "spread_in_decades": 1.4}]}, {"of": "From the path's start over the saddle. The molecule can desorb instead, so this doesn't rank gases by how readily they react.", "rates": [{"celsius": 150, "log10_per_second": {"r²SCAN+rVV10": -3.3, "HSE06-D3(BJ)": -4.0, "rev-vdW-DF2": -3.0, "RPBE": null, "ωB97M-V": -3.1}, "spread_in_decades": 1.0}, {"celsius": 250, "log10_per_second": {"r²SCAN+rVV10": -0.4, "HSE06-D3(BJ)": -1.0, "rev-vdW-DF2": -0.2, "RPBE": null, "ωB97M-V": -0.2}, "spread_in_decades": 0.8}, {"celsius": 350, "log10_per_second": {"r²SCAN+rVV10": 1.6, "HSE06-D3(BJ)": 1.1, "rev-vdW-DF2": 1.8, "RPBE": null, "ωB97M-V": 1.7}, "spread_in_decades": 0.7}]}, {"of": "Backwards from the path's end over the saddle. The molecule can desorb instead, so this doesn't rank gases by how readily they react.", "rates": [{"celsius": 150, "log10_per_second": {"r²SCAN+rVV10": -4.7, "HSE06-D3(BJ)": -5.9, "rev-vdW-DF2": -6.0, "RPBE": null, "ωB97M-V": -5.1}, "spread_in_decades": 1.3}, {"celsius": 250, "log10_per_second": {"r²SCAN+rVV10": -1.6, "HSE06-D3(BJ)": -2.6, "rev-vdW-DF2": -2.7, "RPBE": null, "ωB97M-V": -2.0}, "spread_in_decades": 1.1}, {"celsius": 350, "log10_per_second": {"r²SCAN+rVV10": 0.5, "HSE06-D3(BJ)": -0.4, "rev-vdW-DF2": -0.4, "RPBE": null, "ωB97M-V": 0.2}, "spread_in_decades": 0.9}]}]}, "states": {"about": "All of these are r²SCAN+rVV10's, unless a key names another method. An atom's number is its place in the cell, and a bonded neighbour is any atom within about 1.3 times the sum of the covalent radii, which at a saddle can be a mere contact. Energies count from the surface before the step, with any arriving gas far away. An imaginary wavenumber is from DFT's curvature along a direction that the optimiser's model gave, so its size is a lower limit. A slab's gap and edges are those of the whole thin slab at its k-points, surface states and underside included, so they aren't the material's own. Where a molecule has no bound empty level, its LUMO is a state of its box. The dipole is the whole cell's, and is positive where its positive end is on top.", "in_order": [{"state": "the surface before the step", "is": "a minimum", "lengths_Å": {"F120–Zn43": 2.0}, "bonded_neighbours_Å": {"Zn43": "F87 1.96, F100 2.00, F97 2.00, F120 2.00, F123 2.00", "F120": "Zn43 2.00, Zn42 2.00, Zn36 2.09"}, "bader_charges_e": {"Zn43": 1.52, "F120": -0.76}, "gap_eV": {"r²SCAN+rVV10": 3.8, "HSE06-D3(BJ)": 5.56}, "band_edges_from_the_vacuum_eV": {"r²SCAN+rVV10": {"highest_filled": -8.33, "lowest_empty": -4.53}, "HSE06-D3(BJ)": {"highest_filled": -9.63, "lowest_empty": -4.06}}, "dipole_e_Å": -0.01}, {"state": "the arriving gas", "is": "a molecule of SiC₂H₇Cl", "lengths_Å": {"Si145–H146": 1.48}, "bonded_neighbours_Å": {"Si145": "H146 1.48, C148 1.86, C152 1.86, Cl147 2.07", "H146": "Si145 1.48"}, "bader_charges_e": {"Si145": 2.92, "H146": -0.7}, "homo_lumo_gap_eV": {"r²SCAN+rVV10": 7.35, "HSE06-D3(BJ)": 7.63}}, {"state": "the path's start", "is": "a minimum", "energy_eV": -1.16, "lengths_Å": {"H146–Zn43": 1.88, "Si145–F120": 3.4, "Si145–H146": 1.51, "F120–Zn43": 2.01}, "bonded_neighbours_Å": {"Zn43": "H146 1.88, F87 1.98, F120 2.01, F97 2.01, F100 2.02, F123 2.03", "F120": "Zn43 2.01, Zn42 2.02, Zn36 2.05", "Si145": "H146 1.51, C152 1.84, C148 1.84, Cl147 2.11", "H146": "Si145 1.51, Zn43 1.88"}, "bader_charges_e": {"Zn43": 1.48, "F120": -0.77, "Si145": 2.9, "H146": -0.68, "sum over the atoms from the gas": 0.17}, "gap_eV": {"r²SCAN+rVV10": 3.83, "HSE06-D3(BJ)": 5.59}, "dipole_e_Å": 0.78, "other_bonds_since_the_reactants": "Zn42–Cl147 formed"}, {"state": "the saddle", "is": "a saddle", "energy_eV": 0.13, "lengths_Å": {"H146–Zn43": 1.57, "Si145–F120": 1.72, "Si145–H146": 2.1, "F120–Zn43": 2.67}, "angles_deg": {"Si145–H146–Zn43": 126, "F120–Zn43–H146": 59, "H146–Si145–F120": 73, "Zn43–F120–Si145": 94}, "imaginary_wavenumber_per_cm": 106, "bonded_neighbours_Å": {"Zn43": "H146 1.57, F100 2.00, F87 2.06, F97 2.13, F123 2.14", "F120": "Si145 1.72, Zn42 2.04", "Si145": "F120 1.72, C152 1.83, C148 1.85, Cl147 2.13", "H146": "Zn43 1.57"}, "bader_charges_e": {"Zn43": 1.26, "F120": -0.88, "Si145": 2.96, "H146": -0.41}, "gap_eV": {"r²SCAN+rVV10": 3.14, "HSE06-D3(BJ)": 4.23}, "dipole_e_Å": 0.37, "other_bonds_since_the_reactants": "Zn36–F120 parted"}, {"state": "the path's end", "is": "a minimum", "energy_eV": -1.2, "lengths_Å": {"H146–Zn43": 1.74, "Si145–F120": 1.63, "Si145–H146": 4.39, "F120–Zn43": 3.84}, "bonded_neighbours_Å": {"Zn43": "H146 1.74, F87 1.96, F123 2.01, F97 2.03, F100 2.08", "F120": "Si145 1.63, Zn42 2.15", "Si145": "F120 1.63, C152 1.83, C148 1.83, Cl147 2.09", "H146": "Zn43 1.74, Zn42 1.87"}, "bader_charges_e": {"Zn43": 1.38, "F120": -0.87, "Si145": 3.05, "H146": -0.46}, "gap_eV": {"r²SCAN+rVV10": 3.88, "HSE06-D3(BJ)": 5.37}, "dipole_e_Å": 0.92, "other_bonds_since_the_reactants": "Zn41–Cl147 and Zn42–H146 formed, and Zn36–F120 parted"}, {"state": "the surface after the step", "is": "a minimum", "lengths_Å": {"H146–Zn43": 1.77}, "bonded_neighbours_Å": {"Zn43": "H146 1.77, F87 1.97, F123 2.01, F97 2.03, F100 2.06", "H146": "Zn42 1.77, Zn43 1.77"}, "bader_charges_e": {"Zn43": 1.4, "H146": -0.44}, "gap_eV": {"r²SCAN+rVV10": 3.87, "HSE06-D3(BJ)": 5.45}, "band_edges_from_the_vacuum_eV": {"r²SCAN+rVV10": {"highest_filled": -8.32, "lowest_empty": -4.45}, "HSE06-D3(BJ)": {"highest_filled": -9.42, "lowest_empty": -3.97}}, "dipole_e_Å": 0.0, "other_bonds_since_the_reactants": "Zn42–H146 formed"}, {"state": "the leaving gas", "is": "a molecule of SiC₂H₆ClF", "lengths_Å": {"Si145–F120": 1.6}, "bonded_neighbours_Å": {"F120": "Si145 1.60", "Si145": "F120 1.60, C148 1.84, C152 1.84, Cl147 2.06"}, "bader_charges_e": {"F120": -0.87, "Si145": 3.08}, "homo_lumo_gap_eV": {"r²SCAN+rVV10": 7.41, "HSE06-D3(BJ)": 7.7}}]}, "structures": {"about": "Positions in Å of the reacting groups and the atoms that hold them, with the vacuum along +z. The minima and saddles are r²SCAN+rVV10's. The slab is periodic in its plane, so two bonded atoms may be printed a cell apart.", "the path's start": "Zn36 6.68 4.68 13.94; Zn41 9.98 -0.02 13.78; Zn42 9.98 3.12 13.90; Zn43 10.00 6.25 13.84; F87 9.84 6.27 11.87; F97 11.25 4.68 13.70; F100 11.23 7.85 13.83; F120 8.73 4.70 13.93; F123 8.76 7.84 14.09; Si145 10.12 5.29 16.97; H146 10.21 6.09 15.70; Cl147 10.14 3.27 16.38; C148 11.66 5.60 17.94; H149 11.68 4.98 18.84; H150 12.53 5.37 17.32; H151 11.71 6.65 18.23; C152 8.49 5.63 17.77; H153 8.43 6.68 18.06; H154 7.68 5.42 17.07; H155 8.37 5.01 18.66", "the saddle": "Zn36 6.57 4.67 13.93; Zn41 9.92 -0.10 13.77; Zn42 10.18 2.93 13.83; Zn43 10.10 6.40 14.06; F87 9.83 6.24 12.03; F97 11.19 4.60 13.66; F100 11.28 7.97 13.68; F120 8.96 4.14 14.92; F123 8.71 8.01 13.87; Si145 9.48 4.35 16.54; H146 9.72 6.20 15.56; Cl147 9.77 2.24 16.68; C148 11.15 4.87 17.16; H149 11.30 4.33 18.09; H150 11.94 4.57 16.48; H151 11.22 5.94 17.33; C152 8.01 4.83 17.51; H153 7.81 5.90 17.42; H154 7.13 4.29 17.16; H155 8.18 4.58 18.56", "the path's end": "Zn36 6.72 4.68 13.96; Zn41 9.99 0.03 13.88; Zn42 9.87 3.22 13.83; Zn43 9.78 6.14 13.79; F87 9.82 6.25 11.83; F97 11.22 4.71 13.86; F100 11.15 7.70 13.91; F120 10.02 2.99 15.96; F123 8.72 7.82 14.09; Si145 9.99 1.95 17.21; H146 8.79 4.74 14.04; Cl147 10.12 0.02 16.39; C148 11.52 2.24 18.16; H149 11.64 1.51 18.95; H150 12.37 2.19 17.48; H151 11.51 3.24 18.61; C152 8.34 2.11 17.98; H153 8.19 3.12 18.37; H154 7.56 1.91 17.24; H155 8.22 1.40 18.80"}, "notes_on_the_results": {"doubts": ["Another proposed path, which might be lower, came to nothing in DFT. It reacted in another way first.", "DFT also converged a saddle 0.55 eV lower, on a proposed path that it didn't follow. That may belong to only a part of the step or lead to a poorer product, or the barrier may be that much lower.", "In the path's start, from which the barrier counts, the gas is bonded to Zn42 and not to the reacting site. It binds there by 1.16 eV in r²SCAN+rVV10, so much of that value may be its release, and not the reaction's own barrier."]}, "run_times": ["search for a molecule's low forms with the learned potential OrbMol-v2, 2 runs (11 atoms): 16 to 19 s each on 8 vCPUs (AMD EPYC).", "search for the step's paths with the learned potential PET-MAD and D3(BJ) (155 atoms): 5,129 s on 16 vCPUs (Intel Xeon).", "r²SCAN+rVV10 relaxation, with the learned potential PET-MAD choosing the steps, 8 runs (144 to 155 atoms): 42 to 331 s each on 16 vCPUs (AMD EPYC, Intel Xeon).", "r²SCAN+rVV10 single point, with a search for lower electronic states, 11 runs (144 to 155 atoms): 64 to 223 s each on 16 vCPUs (AMD EPYC, Intel Xeon, Intel Xeon 6975P-C).", "r²SCAN+rVV10 relaxation of a molecule in the DFT code, with the learned potential PET-MAD choosing the steps, 3 runs (11 atoms): 21 to 64 s each on 8 vCPUs (AMD EPYC, Intel Xeon).", "r²SCAN+rVV10 single point of a molecule in the DFT code, with a search for lower electronic states, 5 runs (11 atoms): 28 to 54 s each on 8 vCPUs (AMD EPYC, Intel Xeon).", "r²SCAN+rVV10 search for saddles and their ends in the DFT code, with the learned potential PET-MAD choosing the steps (155 atoms): 3,170 s on 16 vCPUs (AMD EPYC).", "rev-vdW-DF2 single point of a molecule in the DFT code, with a search for lower electronic states, 4 runs (11 atoms): 21 to 32 s each on 8 vCPUs (AMD EPYC).", "RPBE single point of a molecule in the DFT code, with a search for lower electronic states, 4 runs (11 atoms): 11 to 16 s each on 8 vCPUs (AMD EPYC).", "HSE06-D3(BJ) single point of a molecule in the DFT code, with a search for lower electronic states, 4 runs (11 atoms): 25 to 35 s each on 8 vCPUs (AMD EPYC).", "ωB97M-V single point of a molecule in the DFT code, with a search for lower electronic states, 2 runs (11 atoms): 68 to 90 s each on 8 vCPUs (AMD EPYC).", "rev-vdW-DF2 single point, with a search for lower electronic states, 3 runs (144 atoms): 43 to 161 s each on 16 vCPUs (AMD EPYC, Intel Xeon).", "RPBE single point, with a search for lower electronic states, 3 runs (144 atoms): 31 to 110 s each on 16 vCPUs (AMD EPYC, Intel Xeon).", "HSE06-D3(BJ) single point, with a search for lower electronic states, 2 runs (144 atoms): 15 to 18 s each on one H200.", "ωB97M-V single point, with a search for lower electronic states (144 atoms): 37 s on one H100.", "rev-vdW-DF2 single points on 4 structures in the DFT code, with a search for lower electronic states (155 atoms): 261 s on 16 vCPUs (AMD EPYC).", "RPBE single points on 4 structures in the DFT code, with a search for lower electronic states (155 atoms): 263 s on 16 vCPUs (AMD EPYC).", "HSE06-D3(BJ) single points on 4 structures in the DFT code, with a search for lower electronic states (155 atoms): 71 s on one H100.", "ωB97M-V single points on 4 structures in the DFT code, with a search for lower electronic states (155 atoms): 227 s on one H100.", "r²SCAN+rVV10 force constants by finite differences in the DFT code, 5 runs (144 to 155 atoms): 465 to 3,443 s each on 16 vCPUs (AMD EPYC, Intel Xeon, Intel Xeon 6975P-C).", "r²SCAN+rVV10 force constants by finite differences in the DFT code, 2 runs (11 atoms): 246 to 350 s each on 8 vCPUs (AMD EPYC).", "search for bound states with the learned potential PET-MAD and D3(BJ) (155 atoms): 447 s on 16 vCPUs (AMD EPYC).", "ωB97M-V single point, with a search for lower electronic states (144 atoms): 44 s on one H200.", "search for low forms with the learned potential PET-MAD and D3(BJ) (144 atoms): 1,872 s on 16 vCPUs (AMD EPYC).", "HSE06-D3(BJ) single point, with a search for lower electronic states (144 atoms): 306 s on 16 vCPUs (AMD EPYC).", "ωB97M-V single point, with a search for lower electronic states (144 atoms): 1,420 s on 16 vCPUs (AMD EPYC).", "r²SCAN+rVV10 relaxation of a molecule in the DFT code, with the learned potential OrbMol-v2 choosing the steps, 2 runs (11 atoms): 19 to 21 s each on 16 vCPUs (AMD EPYC).", "a run of the DFT code that needed more memory, 2 runs (11 atoms): 24 to 52 s each on 8 vCPUs (AMD EPYC).", "ωB97M-V single point of a molecule in the DFT code, with a search for lower electronic states (11 atoms): 19 s on one H100.", "ωB97M-V single point of a molecule in the DFT code, with a search for lower electronic states (11 atoms): 19 s on one H200."]}